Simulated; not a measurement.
{"formula": "Y2Ni4SnGe3", "space_group": "P-4m2", "property": "electric field gradients and quadrupole couplings", "method": {"name": "r²SCAN", "program": "our DFT code", "known_error": "In our tests on 74 crystals, 83 quadrupole couplings of various elements lay typically 10% from the measured ones, and within 25% four times in five, though small ones can be far off."}, "notes": ["The gradients are for atoms at rest. Vzz is the tensor's principal value of largest size. A coupling is the size of eQVzz/h, for the isotope's tabulated quadrupole moment Q (Stone, IAEA, INDC(NDS)-0833, 2021). A site's number counts its element's sites in the structure's order.", "Spin–orbit coupling is left out, which can move the gradients at and beside Sn. In our tests it moved some heavy elements' by next to nothing, and Bi's in Bi₂Se₃ by over half."], "caution": "Some of these results are doubtful; see the notes after them.", "structure": {"cell": {"a": 4.09, "c": 9.888}, "sites": [["Y", "2g", 0, 0.5, 0.2357], ["Ni", "1a", 0, 0, 0], ["Ni", "1b", 0.5, 0.5, 0], ["Ni", "2g", 0, 0.5, 0.6416], ["Sn", "1c", 0.5, 0.5, 0.5], ["Ge", "1d", 0, 0, 0.5], ["Ge", "2g", 0, 0.5, 0.8762]], "relaxed_in": "r²SCAN", "starting_structure": "a calculated one from the Alexandria database"}, "values": {"sites": {"Y": {"Vzz_1e21_V_per_m2": 2.99, "asymmetry": 0.28}, "Ni1": {"Vzz_1e21_V_per_m2": 0.47, "asymmetry": 0.0, "isotope": "61Ni", "quadrupole_coupling_size_MHz": 1.82, "highest_NQR_line_MHz": 0.912}, "Ni2": {"Vzz_1e21_V_per_m2": 0.24, "asymmetry": 0.0, "isotope": "61Ni", "quadrupole_coupling_size_MHz": 0.946, "highest_NQR_line_MHz": 0.473}, "Ni3": {"Vzz_1e21_V_per_m2": -1.63, "asymmetry": 0.4, "isotope": "61Ni", "quadrupole_coupling_size_MHz": 6.39, "highest_NQR_line_MHz": 3.28}, "Sn": {"Vzz_1e21_V_per_m2": -15.0, "asymmetry": 0.0}, "Ge1": {"Vzz_1e21_V_per_m2": -7.26, "asymmetry": 0.0, "Vzz_axis": "along c", "isotope": "73Ge", "quadrupole_coupling_size_MHz": 34.4, "highest_NQR_line_MHz": 5.74}, "Ge2": {"Vzz_1e21_V_per_m2": -0.29, "asymmetry": 0.52, "Vzz_axis": "along c (towards a neighbouring Ni)", "isotope": "73Ge", "quadrupole_coupling_size_MHz": 1.39, "highest_NQR_line_MHz": 0.226}}}, "ground_state": {"method": "r²SCAN", "program": "our DFT code", "energy_above_hull_meV_per_atom": 24, "magnetic_order": "none"}, "notes_on_the_results": {"notes": ["By Löwdin's projections, Ge1's p orbital along the axis of Vzz holds 1.18 electrons, and the two across it 0.95 each on average; Ge2's p orbital along the axis of Vzz holds 1.08 electrons, and the two across it 1.11 each on average. These counts move charge from anions to cations, so they compare only between sites with like neighbours, and to about 0.03 electron. In our tests such counts followed large changes of a gradient, but not always those of about 10%.", "The gradient at Ni1, Ni2 and Ni3 is less sure than the known error says. In our repeats of gradients over 0.3 × 10²¹ V/m² that passed our other checks, our DFT code's and VASP's sizes differed by over a quarter at 17 of 48 sites of Ni and 12 of 44 of Ir, against 4% of all others.", "At Y, Ni1, Ni2, Ni3 and Sn, a coarser mesh of k-points may change the gradient by up to a quarter, or by 0.04 × 10²¹ V/m² where it is small."]}, "run_times": {"this_property": ["Our DFT code, r²SCAN single point with electric field gradients (10 atoms, 2,352 k-points): 35 s on 16 vCPUs (AMD EPYC).", "Our DFT code, r²SCAN single point with electric field gradients (10 atoms, 1,152 k-points): 83 s on 4 vCPUs (AMD EPYC).", "Our DFT code, r²SCAN single point (10 atoms, 576 k-points): 67 s on 4 vCPUs (AMD EPYC).", "Together these used 19 vCPU-minutes."]}}